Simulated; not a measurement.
{"formula": "Sr3Ga2Sb4", "space_group": "C2/c", "property": "electric field gradients and quadrupole couplings", "method": {"name": "r²SCAN+rVV10", "program": "dft", "known_error": "In our tests on 74 crystals, 83 quadrupole couplings of various elements lay typically 10% from the measured ones, and within 25% four times in five, though small ones can be far off."}, "notes": ["The gradients are for atoms at rest. Vzz is the tensor's principal value of largest size. A coupling is the size of eQVzz/h, for the isotope's tabulated quadrupole moment Q (Stone, IAEA, INDC(NDS)-0833, 2021). A site's number counts its element's sites in the structure's order.", "Spin–orbit coupling is left out, which can move the gradients at and beside Sb. In our tests it moved some heavy elements' by next to nothing, and Bi's in Bi₂Se₃ by over half."], "caution": "Some of these results are doubtful; see the notes after them.", "values": {"sites": {"Sr1": {"Vzz_1e21_V_per_m2": -0.57, "asymmetry": 0.58, "isotope": "87Sr", "quadrupole_coupling_size_MHz": 4.23, "highest_NQR_line_MHz": 0.686}, "Sr2": {"Vzz_1e21_V_per_m2": 2.23, "asymmetry": 0.4, "isotope": "87Sr", "quadrupole_coupling_size_MHz": 16.4, "highest_NQR_line_MHz": 2.7}, "Ga": {"Vzz_1e21_V_per_m2": 2.13, "asymmetry": 0.74, "isotope": "69Ga", "quadrupole_coupling_size_MHz": 8.81, "highest_NQR_line_MHz": 4.79}, "Sb1": {"Vzz_1e21_V_per_m2": -18.6, "asymmetry": 0.23, "Vzz_axis": "at 83° to its shortest bond (to Ga)", "isotope": "121Sb", "quadrupole_coupling_size_MHz": 244, "highest_NQR_line_MHz": 72.5}, "Sb2": {"Vzz_1e21_V_per_m2": -21.4, "asymmetry": 0.96, "Vzz_axis": "at 88° to its shortest bond (to Ga)", "isotope": "121Sb", "quadrupole_coupling_size_MHz": 281, "highest_NQR_line_MHz": 74.9}}}, "structure": {"cell": {"a": 14.378, "b": 11.261, "c": 7.182, "beta": 91.87}, "sites": [["Sr", "4e", 0, 0.103, 0.25], ["Sr", "8f", 0.1221, 0.3758, 0.9815], ["Ga", "8f", 0.204, 0.1182, 0.5832], ["Sb", "8f", 0.1161, 0.3259, 0.4834], ["Sb", "8f", 0.1536, 0.0887, 0.9312]], "relaxed_in": "r²SCAN+rVV10", "starting_structure": "a calculated one from the Alexandria database"}, "ground_state": {"method": "r²SCAN+rVV10", "program": "dft", "energy_above_hull_meV_per_atom": 37, "magnetic_order": "none"}, "notes_on_the_results": {"notes": ["By Löwdin's projections, Sb1's p orbital along the axis of Vzz holds 1.44 electrons, and the two across it 1.18 each on average; Sb2's p orbital along the axis of Vzz holds 1.44 electrons, and the two across it 1.15 each on average. These counts move charge from anions to cations, so they compare only between sites with like neighbours, and to about 0.03 electron. In our tests such counts followed large changes of a gradient, but not always those of about 10%.", "Where the asymmetry is near 1, Vzz's sign and axis say little.", "The remaining notes are on the crystal's structure and ground state.", "In r²SCAN+rVV10, a gap as narrow as this crystal's is often half the real one, or less."]}, "run_times": {"this_property": ["r²SCAN+rVV10 single point with electric field gradients (18 atoms, 64 k-points): 16 s on 16 vCPUs (AMD EPYC).", "r²SCAN+rVV10 single point (18 atoms, 64 k-points): 24 s on 16 vCPUs (AMD EPYC).", "Together these used 11 vCPU-minutes."]}}